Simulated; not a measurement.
{"formula": "MnGa2SeS3", "space_group": "P1", "property": "infrared spectrum", "method": {"name": "r²SCAN, from the harmonic vibrations at Γ and the Born charges, with those charges from Berry phases, and with the electronic permittivity in HSE06", "program": "dft", "known_error": "In our tests of r²SCAN on 200 measured infrared and Raman lines of 41 crystals, half of the frequencies were within 1.6% and nine in ten within 7%, soft ones worst, but no intensity was compared with a measurement; none of those tests was on a magnet."}, "notes": ["In our tests HSE06's electronic permittivity was 5% below the measured one in MnO, and 7 to 25% below PBEsol+U's in four oxides.", "By symmetry, the optical modes are 18A, seen in both Raman and infrared spectra.", "Only a few kinds of bond are examined in naming a mode's motion, so it may also stretch others.", "The lines are at their harmonic, transverse frequencies. Stability away from Γ wasn't calculated. Intensities are areas, averaged over directions and for a mole of the formula as it's written. A relative one has the largest as 100. Only the main shares of the kinetic energy are given.", "The remaining notes are on the crystal's structure and ground state.", "r²SCAN can choose the wrong magnetic order, or give one to a crystal that really has none."], "caution": "The crystal's structure or ground state is in some doubt; see the notes after the results.", "values": {"infrared_active_lines": 18, "strongest_line_cm-1": 321, "its_intensity_km_per_mol": 544, "total_intensity_km_per_mol": 2013, "highest_polar_longitudinal_frequency_cm-1": 383, "lines": [{"frequency_cm-1": 90, "symmetry": "A", "relative_intensity": 1, "raman_active": true, "kinetic_energy": "Se 35%, Mn 26%, Ga 19%"}, {"frequency_cm-1": 102, "symmetry": "A", "relative_intensity": 2, "raman_active": true, "kinetic_energy": "S 31%, Ga 27%, Mn 26%"}, {"frequency_cm-1": 108, "symmetry": "A", "relative_intensity": 0, "raman_active": true, "kinetic_energy": "Mn 50%, Ga 27%, S 17%"}, {"frequency_cm-1": 123, "symmetry": "A", "relative_intensity": 2, "raman_active": true, "kinetic_energy": "Ga 59%, Se 22%"}, {"frequency_cm-1": 133, "symmetry": "A", "relative_intensity": 2, "raman_active": true, "kinetic_energy": "Ga 53%, S 29%"}, {"frequency_cm-1": 152, "symmetry": "A", "relative_intensity": 15, "raman_active": true, "kinetic_energy": "Ga 50%, S 37%"}, {"frequency_cm-1": 190, "symmetry": "A", "relative_intensity": 3, "raman_active": true, "kinetic_energy": "S 57%, Se 20%"}, {"frequency_cm-1": 214, "symmetry": "A", "relative_intensity": 20, "raman_active": true, "kinetic_energy": "Se 47%, Mn 32%, S 18%"}, {"frequency_cm-1": 238, "symmetry": "A", "relative_intensity": 23, "raman_active": true, "kinetic_energy": "Se 56%, Ga 38%", "motion": "stretches Ga–Se"}, {"frequency_cm-1": 248, "symmetry": "A", "relative_intensity": 4, "raman_active": true, "kinetic_energy": "Ga 40%, S 31%, Se 18%", "motion": "stretches Ga–Se"}, {"frequency_cm-1": 261, "symmetry": "A", "relative_intensity": 15, "raman_active": true, "kinetic_energy": "S 43%, Mn 35%, Ga 21%"}, {"frequency_cm-1": 266, "symmetry": "A", "relative_intensity": 22, "raman_active": true, "kinetic_energy": "S 40%, Ga 31%, Mn 28%"}, {"frequency_cm-1": 307, "symmetry": "A", "relative_intensity": 44, "raman_active": true, "kinetic_energy": "S 82%, Ga 15%", "motion": "stretches Ga–S"}, {"frequency_cm-1": 321, "symmetry": "A", "relative_intensity": 100, "raman_active": true, "kinetic_energy": "S 67%, Ga 29%", "motion": "stretches Ga–S"}, {"frequency_cm-1": 330, "symmetry": "A", "relative_intensity": 56, "raman_active": true, "kinetic_energy": "S 80%, Ga 16%", "motion": "stretches Ga–S"}, {"frequency_cm-1": 342, "symmetry": "A", "relative_intensity": 39, "raman_active": true, "kinetic_energy": "S 81%, Ga 18%", "motion": "stretches Ga–S"}, {"frequency_cm-1": 348, "symmetry": "A", "relative_intensity": 21, "raman_active": true, "kinetic_energy": "S 82%, Ga 17%", "motion": "stretches Ga–S"}, {"frequency_cm-1": 350, "symmetry": "A", "relative_intensity": 1, "raman_active": true, "kinetic_energy": "S 89%", "motion": "stretches Ga–S"}]}, "structure": {"cell": {"a": 5.486, "b": 5.558, "c": 6.459, "alpha": 114.55, "beta": 114.6, "gamma": 90.58}, "sites": [["Mn", "1a", 0, 0, 0], ["Ga", "1a", 0.2323, 0.7448, 0.4866], ["Ga", "1a", 0.4854, 0.5056, 0.9913], ["Se", "1a", 0.6044, 0.1344, 0.7164], ["S", "1a", 0.1189, 0.6152, 0.7336], ["S", "1a", 0.3742, 0.3959, 0.2507], ["S", "1a", 0.8583, 0.8654, 0.2509]], "relaxed_in": "r²SCAN", "starting_structure": "a calculated one from the Open Quantum Materials Database"}, "ground_state": {"method": "r²SCAN", "program": "dft", "energy_above_hull_meV_per_atom": 3, "magnetic_order": "antiferromagnetic"}, "notes_on_the_results": {"notes": ["The Born charges, as means over directions and each element's atoms, are 1.93 for Mn, 2.68 for Ga, −1.58 for Se and −1.90 for S. A line's dipole needn't follow from the mean Born charges, since their principal values run from −2.10 to −0.78 for Se and from −2.52 to −1.03 for S.", "The remaining notes are on the crystal's structure and ground state.", "Without a U, the gap in r²SCAN of a compound with moments on an open d shell can be several times too narrow."]}, "run_times": {"this_property": ["r²SCAN finite-difference Γ-point phonons with their ground state (14 atoms, 60 k-points, spin-polarised): 12 min on 16 vCPUs (Intel Xeon).", "r²SCAN single point with Berry-phase polarisation, 43 runs (14 atoms, 90 k-points, spin-polarised): 16 to 34 s each on 16 vCPUs, summing to 18 min.", "HSE06 single point (14 atoms, 18 k-points, spin-polarised): 35 s on 16 vCPUs (AMD EPYC).", "HSE06 DFPT permittivity and Born charges with their ground state (14 atoms, 18 k-points, further k-points of its own for the field's response, spin-polarised): 10 min on 32 vCPUs (AMD EPYC).", "Together these used 14 vCPU-hours."]}}